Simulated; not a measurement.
{"formula": "Hf2Pd2InSb", "space_group": "I-42d", "property": "infrared spectrum", "method": {"name": "r²SCAN, from the harmonic vibrations at Γ and the Born charges", "program": "dft", "known_error": "In our tests of r²SCAN on 200 measured infrared and Raman lines of 41 crystals, half of the frequencies were within 1.6% and nine in ten within 7%, soft ones worst, but no intensity was compared with a measurement."}, "notes": ["By symmetry, the optical modes are 2A1 + 4B1, seen in Raman spectra alone; 4B2 + 10E, seen in both Raman and infrared spectra; and 3A2, seen in neither.", "Only a few kinds of bond are examined in naming a mode's motion, so it may also stretch others.", "The lines are at their harmonic, transverse frequencies. Stability away from Γ wasn't calculated. Intensities are areas, averaged over directions and for a mole of the formula as it's written. A relative one has the largest as 100, and is null where symmetry forbids the line. Brackets give the direction of the field that is absorbed. Only the main shares of the kinetic energy are given.", "The values leave out spin–orbit coupling.", "The remaining notes are on the crystal's structure and ground state.", "In an intermetallic compound, boride, carbide or silicide of a transition metal, the gap in r²SCAN can be too wide as well as too narrow."], "values": {"infrared_active_lines": 14, "strongest_line_cm-1": 187, "its_intensity_km_per_mol": 439, "total_intensity_km_per_mol": 951, "highest_polar_longitudinal_frequency_cm-1": 202, "lines": [{"frequency_cm-1": 96, "symmetry": "B1", "relative_intensity": null, "raman_active": true, "kinetic_energy": "Hf 68%, In 23%"}, {"frequency_cm-1": 96, "symmetry": "E (⊥ c)", "relative_intensity": 0, "raman_active": true, "kinetic_energy": "Hf 63%, In 32%"}, {"frequency_cm-1": 98, "symmetry": "E (⊥ c)", "relative_intensity": 0, "raman_active": true, "kinetic_energy": "Hf 70%, Sb 15%"}, {"frequency_cm-1": 106, "symmetry": "E (⊥ c)", "relative_intensity": 0, "raman_active": true, "kinetic_energy": "Hf 64%, Sb 24%"}, {"frequency_cm-1": 111, "symmetry": "E (⊥ c)", "relative_intensity": 0, "raman_active": true, "kinetic_energy": "Pd 54%, Sb 25%, Hf 16%"}, {"frequency_cm-1": 112, "symmetry": "B2 (∥ c)", "relative_intensity": 0, "raman_active": true, "kinetic_energy": "Sb 41%, Pd 35%, In 21%"}, {"frequency_cm-1": 115, "symmetry": "B1", "relative_intensity": null, "raman_active": true, "kinetic_energy": "Sb 39%, Pd 37%, In 24%"}, {"frequency_cm-1": 116, "symmetry": "E (⊥ c)", "relative_intensity": 0, "raman_active": true, "kinetic_energy": "Pd 49%, Hf 23%, In 22%"}, {"frequency_cm-1": 119, "symmetry": "A1", "relative_intensity": null, "raman_active": true, "kinetic_energy": "Hf 89%"}, {"frequency_cm-1": 120, "symmetry": "A2", "relative_intensity": null, "raman_active": false, "kinetic_energy": "Hf 89%"}, {"frequency_cm-1": 148, "symmetry": "E (⊥ c)", "relative_intensity": 31, "raman_active": true, "kinetic_energy": "Hf 51%, In 27%, Sb 18%"}, {"frequency_cm-1": 149, "symmetry": "B2 (∥ c)", "relative_intensity": 15, "raman_active": true, "kinetic_energy": "Hf 47%, In 32%"}, {"frequency_cm-1": 162, "symmetry": "A2", "relative_intensity": null, "raman_active": false, "kinetic_energy": "Pd 89%"}, {"frequency_cm-1": 162, "symmetry": "A1", "relative_intensity": null, "raman_active": true, "kinetic_energy": "Pd 89%"}, {"frequency_cm-1": 174, "symmetry": "E (⊥ c)", "relative_intensity": 8, "raman_active": true, "kinetic_energy": "In 38%, Hf 36%, Sb 22%"}, {"frequency_cm-1": 174, "symmetry": "A2", "relative_intensity": null, "raman_active": false, "kinetic_energy": "Pd 100%"}, {"frequency_cm-1": 176, "symmetry": "B1", "relative_intensity": null, "raman_active": true, "kinetic_energy": "Sb 36%, In 33%, Hf 30%"}, {"frequency_cm-1": 186, "symmetry": "B2 (∥ c)", "relative_intensity": 51, "raman_active": true, "kinetic_energy": "Pd 68%, In 25%"}, {"frequency_cm-1": 187, "symmetry": "E (⊥ c)", "relative_intensity": 100, "raman_active": true, "kinetic_energy": "Pd 66%"}, {"frequency_cm-1": 191, "symmetry": "B1", "relative_intensity": null, "raman_active": true, "kinetic_energy": "Pd 62%, In 21%, Sb 16%", "motion": "stretches Pd–Sb"}, {"frequency_cm-1": 191, "symmetry": "E (⊥ c)", "relative_intensity": 2, "raman_active": true, "kinetic_energy": "Pd 45%, In 21%, Sb 19%"}, {"frequency_cm-1": 192, "symmetry": "B2 (∥ c)", "relative_intensity": 7, "raman_active": true, "kinetic_energy": "Pd 63%, Sb 28%", "motion": "stretches Pd–Sb"}, {"frequency_cm-1": 196, "symmetry": "E (⊥ c)", "relative_intensity": 2, "raman_active": true, "kinetic_energy": "Pd 44%, Sb 38%", "motion": "stretches Pd–Sb"}]}, "structure": {"cell": {"a": 6.318, "c": 12.691}, "sites": [["Hf", "8c", 0, 0, 0.2449], ["Pd", "8d", 0.2566, 0.25, 0.125], ["In", "4a", 0, 0, 0], ["Sb", "4b", 0, 0, 0.5]], "relaxed_in": "r²SCAN", "starting_structure": "a calculated one from the Open Quantum Materials Database"}, "ground_state": {"method": "r²SCAN", "program": "dft", "energy_above_hull_meV_per_atom": 0, "magnetic_order": "none"}, "notes_on_the_results": {"notes": ["The Born charges, as means over directions and each element's atoms, are 2.81 for Hf, −3.47 for Pd, 0.62 for In and 0.69 for Sb."]}, "run_times": {"this_property": ["r²SCAN DFPT Γ-point phonons, permittivity and Born charges with their ground state (12 atoms, 147 k-points, further k-points of its own for the field's response): 2.6 min on 16 vCPUs (AMD EPYC)."]}}